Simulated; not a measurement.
{"formula": "Ti2FeRh", "space_group": "P4/mmm", "property": "Bader charges", "method": {"name": "r²SCAN, with Bader's analysis of the density", "program": "our DFT code", "known_error": "In our tests on over 100 crystals, our DFT code's and VASP's mean charges of an element differed by 0.01 e in the median, and by about 0.3 e at most, in perchlorates, where our DFT code's match a calculation with all the electrons."}, "notes": ["A Bader charge is not an oxidation state: in a salt it's usually smaller, and in an alloy it also counts how the atoms share the space.", "Our own script averages the atoms' charges, and gives any maximum of the density on a bond between two like atoms of a non-metal or metalloid to those atoms.", "Electrons between the atoms, as in an electride, count as an atom's unless the density has a maximum there.", "The remaining notes are on the crystal's structure and ground state.", "r²SCAN can give a metal moments that are too large, or that the real one lacks, and can choose the wrong order."], "caution": "The crystal's structure or ground state is in some doubt; see the notes after the results.", "structure": {"cell": {"a": 3.017, "c": 6.149}, "sites": [["Ti", "2g", 0, 0, 0.2362], ["Fe", "1c", 0.5, 0.5, 0], ["Rh", "1d", 0.5, 0.5, 0.5]], "relaxed_in": "r²SCAN", "starting_structure": "a calculated one from the Alexandria database"}, "values": {"mean_charges_e": {"Ti": 1.33, "Fe": -1.19, "Rh": -1.47}, "mean_basin_volumes_Å3": {"Ti": 9.8, "Fe": 16.4, "Rh": 20.0}}, "ground_state": {"method": "r²SCAN", "program": "our DFT code", "energy_above_hull_meV_per_atom": 0, "magnetic_order": "ferromagnetic"}, "notes_on_the_results": {"notes": ["The remaining notes are on the crystal's structure and ground state.", "Learned potentials relaxed some other structures of this formula and put them higher, and DFT didn't calculate them, so one may still be lower."]}, "run_times": {"this_property": ["Our DFT code, r²SCAN single point with Bader charges (4 atoms, 3,872 k-points, spin-polarised): 79 s on 4 vCPUs (AMD EPYC)."]}}